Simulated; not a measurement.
{"formula": "Sr2SnBiP", "space_group": "P2_1/m", "property": "orbital make-up of the electronic states", "method": {"name": "r²SCAN+rVV10, with Löwdin's projections of the states", "program": "our DFT code", "known_error": "In our tests on 61 crystals, our DFT code and VASP agreed within 0.05 eV on a centre and 1 point on a share nine times in ten, but another choice of orbitals often changes a share by 10 to 60% of itself, and typically moves a centre by 0.1 eV, or by 0.3 for an early metal's d and 0.7 for a metal's p."}, "notes": ["Our DFT code projects the states on free atoms' orbitals, made orthogonal by Löwdin's method, and our own script averages over energy, so counts and shares are approximate.", "A shell's centre is the mean energy of the middle 80% of its filled states, over all its element's atoms, and its marks are the means around their 10% and 90% points. Its count includes its share of the bonds, so a formally empty shell has one too.", "Energies are from the valence-band top, and states are counted down to −17 eV. A shell may have gaps between its marks, so its centre is a mean and needn't be a level. Weight in a distant band can pull a mark far out, and the centre too.", "The shares of the highest filled and the lowest empty state are means over any states that are degenerate with them. Those within 0.3 eV can differ, since a flatter band nearby can outweigh that state.", "The rest of the states lies in shells that aren't named, such as most elements' outer s, or in no orbital, as between the atoms. Most metals' empty p shells aren't projected on, so their neighbours' counts and shares take in part of that weight.", "The empty d shell of Sr is projected on for the shares, and not for the counts.", "The d shell of Sr is wide enough to take in part of the neighbours' states, so its weight in the filled states can be too high.", "These states are calculated without spin–orbit coupling, which would split Bi 6p and Sn 5p, and could mix or swap the make-up of the band edges.", "The remaining notes are on the crystal's structure and ground state.", "The ground state's two gaps alone don't show whether spin–orbit coupling has inverted the bands.", "Without spin–orbit coupling, the gap in r²SCAN+rVV10 of a compound of Pb, Bi or Po can be far wider than the real one, as it is in PbTe and Bi₂Te₃.", "With spin–orbit coupling a gap in r²SCAN+rVV10 is usually too narrow, unless the bands are inverted, so it needn't be nearer the real one than the gap without."], "values": {"filled_shells": {"Sn 5s": {"electrons_per_atom": 1.6, "centre_eV": -7.1, "lower_mark_eV": -10.7, "upper_mark_eV": -3.7}, "Sn 5p": {"electrons_per_atom": 2.8, "centre_eV": null, "lower_mark_eV": null, "upper_mark_eV": -0.8}, "Bi 6s": {"electrons_per_atom": 1.8, "centre_eV": -10.62, "lower_mark_eV": -11.3, "upper_mark_eV": -7.0}, "Bi 6p": {"electrons_per_atom": 3.9, "centre_eV": -1.88, "lower_mark_eV": -4.5, "upper_mark_eV": -0.6}, "P 3p": {"electrons_per_atom": 4.6, "centre_eV": -1.93, "lower_mark_eV": -3.6, "upper_mark_eV": -0.8}}, "shares_within_0.3_eV_of_the_valence_band_top_percent": {"Bi 6p": 36, "P 3p": 21, "Sn 5p": 18, "Sr 4d": 17, "Sn 5s": 4, "the rest": 4}, "shares_within_0.3_eV_of_the_conduction_band_bottom_percent": {"Sn 5p": 23, "Bi 6p": 19, "Sn 5s": 19, "Sr 4d": 12, "Bi 6s": 10, "P 3p": 4, "the rest": 13}, "shares_of_the_highest_filled_state_percent": {"Bi 6p": 35, "Sn 5p": 22, "P 3p": 19, "Sr 4d": 16, "Sn 5s": 2, "Bi 6s": 1, "the rest": 5}, "shares_of_the_lowest_empty_state_percent": {"Sn 5s": 22, "Sn 5p": 19, "Bi 6p": 18, "Sr 4d": 13, "Bi 6s": 10, "P 3p": 3, "the rest": 14}}, "structure": {"cell": {"a": 7.124, "b": 4.492, "c": 10.996, "beta": 105.62}, "sites": [["Sr", "2e", 0.1285, 0.25, 0.3648], ["Sr", "2e", 0.7746, 0.25, 0.0107], ["Sn", "2e", 0.3424, 0.25, 0.7804], ["Bi", "2e", 0.6381, 0.25, 0.3923], ["P", "2e", 0.0013, 0.25, 0.8238]], "relaxed_in": "r²SCAN+rVV10", "starting_structure": "a calculated one from the Alexandria database"}, "ground_state": {"method": "r²SCAN+rVV10", "program": "our DFT code", "energy_above_hull_meV_per_atom": 54, "magnetic_order": "none"}, "notes_on_the_results": {"notes": ["Part of Sn 5p lies far down, among the s bands, which pull its lower mark down to −7.6 eV, and can pull its centre too, which comes out at −2.55 eV, so neither is given as a value."]}, "run_times": {"this_property": ["Our DFT code, r²SCAN+rVV10 single point with density of states, 2 runs (10 atoms, 105 k-points, 624-point k-mesh for the density of states): 46 to 68 s each on 16 vCPUs.", "Of these, the runs added for the analysis of the shells (methods run: r²SCAN+rVV10) used 12 vCPU-minutes.", "Of these, the runs added for the analysis of the band edges (methods run: r²SCAN+rVV10) used 18 vCPU-minutes.", "A calculation may also rest on runs that weren't added for it."]}}